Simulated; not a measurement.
{"formula": "Yb2Pb", "space_group": "P6_3/mmc", "property": "relaxed structure and formation energy", "method": {"name": "r²SCAN", "program": "dft", "known_error": "On alloys and other crystals with few anions or none in our tests, it missed measured formation enthalpies by 0.05 eV per atom and volumes by 1.5% on average. Its competing phases and elements may have used any of our builds. Put on one zero, their energies agreed within 0.13 meV per atom in nine of ten, but about one magnetic run in fifty ended in another state."}, "notes": ["The hull is built from a list of measured and predicted phases of these elements, in the same method. Most of those were relaxed by a learned potential and then loosely by DFT, which in a few left the potential's cell as it was.", "Without spin–orbit coupling, which lowers free atoms of Tl, Pb, Bi and Po, the cohesive energy is too high.", "The states at the Fermi level are averaged over about 0.1 eV.", "A label such as Yb1 counts that element's sites, in the structure's order.", "The formation energy is relative to fcc Yb and fcc Pb.", "r²SCAN binds trivalent Yb too weakly, by about 0.6 eV for each Yb atom beyond its usual error, and divalent YbCl₂ by 0.4, in our tests against measurement. It also puts Yb's filled 4f levels too high, which narrows the gap of a compound of divalent Yb or closes it."], "caution": "Some of these results are doubtful; see the notes after them.", "values": {"formation_energy_eV_per_atom": -0.641, "energy_above_hull_meV_per_atom": 0, "cohesive_energy_eV_per_atom": 2.93, "band_gap_eV": 0.0, "states_at_fermi_level_per_eV_per_atom": 0.58, "unenhanced_sommerfeld_coefficient_mJ_per_K2_per_mol_of_atoms": 1.36, "density_g_per_cm3": 10.53, "volume_Å3_per_atom": 29.09, "magnetic_order": "none", "formation_energy_with_spin_orbit_eV_per_atom": -0.637, "band_gap_with_spin_orbit_eV": 0.0, "states_at_fermi_level_with_spin_orbit_per_eV_per_atom": null, "dimensions_of_bonding": 3, "is_polar": false, "nearest_neighbours_Å": {"Yb–Pb": 3.11, "Yb–Yb": 3.47}, "neighbours": {"Yb1": "8 Yb (2 at 3.47 and 6 at 3.56 Å) and 6 Pb at 3.56 Å", "Yb2": "5 Pb (3 at 3.11 and 2 at 3.47 Å) and 6 Yb at 3.56 Å", "Pb": "11 Yb (3 at 3.11, 2 at 3.47 and 6 at 3.56 Å)"}, "lowest_mixture_of_other_formulas": [{"formula": "Yb5Pb3", "space_group": "P6_3/mcm", "share_of_atoms": 0.667, "formation_energy_eV_per_atom": -0.651, "structure_is_from": "the Materials Project"}, {"formula": "Yb3Pb", "space_group": "Pm-3m", "share_of_atoms": 0.333, "formation_energy_eV_per_atom": -0.479, "structure_is_by_analogy": true}], "energy_above_that_mixture_meV_per_atom": -46}, "measured": ["Measured on Yb2Pb (Pnma): formation enthalpy -201 kJ/mol (300 K, direct synthesis calorimetry).", "Measured on Yb2Pb (Pnma): formation enthalpy -174.6 kJ/mol (298 K, Knudsen effusion mass spectrometry).", "Measured on Yb2Pb (Pnma): volume 31.09 Å³/atom (diffraction)."], "structure": {"cell": {"a": 5.387, "c": 6.945}, "sites": [["Yb", "2a", 0, 0, 0], ["Yb", "2c", "1/3", "2/3", 0.25], ["Pb", "2d", "1/3", "2/3", 0.75]], "relaxed_in": "r²SCAN", "before_relaxation": {"source": "a calculated one from the Materials Project", "space_group": "Pnma", "cell": {"a": 7.346, "b": 5.309, "c": 9.572}, "sites": [["Yb", "4c", 0.0146, 0.25, 0.2105], ["Yb", "4c", 0.1911, 0.25, 0.5767], ["Pb", "4c", 0.2389, 0.25, 0.9048]]}}, "notes_on_the_results": {"notes": ["DFT reaches this structure both by itself and after a learned potential has taken the relaxation's first steps. No distortion of lower symmetry was looked for, except any that an order of spins or orbitals brings, so the crystal may be unstable against one.", "The values with spin–orbit coupling rest on a further run, with no atom moved. All the others leave it out. The states vary steeply with energy near the Fermi level, so their average can be far from the density at that level itself.", "The crystal's relaxation began in space group Pnma with 12 atoms in the primitive cell, and ended within 0.03 Å of the higher symmetry of space group P6_3/mmc.", "Another structure of this formula, one from the Materials Project in space group Pnma, lies 2 meV per atom above the crystal, which counts as a tie, and its volume is about 2% larger.", "The relaxed crystal is itself among the listed phases, one built by analogy.", "No lower state came from starting with parallel spins."]}, "run_times": {"relaxation_and_ground_state": ["r²SCAN single point, 9 runs: from 8 s (6 atoms, 245 k-points, light settings) to 49 s (12 atoms, 24 k-points, spin-polarised) on 4 vCPUs (AMD EPYC), summing to 3.1 min.", "r²SCAN relaxation, 4 runs (12 atoms): from 10 s (54 k-points, 7 steps) to 30 s (96 k-points, 10 steps) on 16 vCPUs (AMD EPYC), summing to 74 s.", "r²SCAN relaxation (6 atoms, 294 k-points, 2 steps): 13 s on 4 vCPUs (AMD EPYC).", "r²SCAN single point (12 atoms, 90 k-points, spin-polarised, light settings): 2.0 min on 4 vCPUs (AMD EPYC).", "r²SCAN single point with band energies (6 atoms, 384 k-points, bands at 114 k-points): 21 s on 4 vCPUs (AMD EPYC).", "r²SCAN single point with density of states (6 atoms, 180 k-points, 1,440-point k-mesh for the density of states): 15 s on 4 vCPUs (AMD EPYC).", "r²SCAN+SOC single point with density of states (6 atoms, 180 k-points, 1,440-point k-mesh for the density of states): 19 s on 16 vCPUs (AMD EPYC).", "Together these used 49 vCPU-minutes."]}}